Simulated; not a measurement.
{"formula": "MgNbMoO6", "space_group": "P4_2nm", "property": "band gap", "method": {"name": "HSE06, without phonons or spin–orbit coupling", "program": "dft", "known_error": "In our one test on a magnet of a 4d or 5d metal HSE06's gap was about 2 eV wider than the measured one, and in 44 magnetic insulators of 3d metals it missed by 0.7 eV on average."}, "notes": ["Those differ slightly, which adds to the error of any difference between the runs, and can by itself fail a check.", "The least direct gap is taken within one spin.", "HSE06's band edges were sought on its k-mesh, at points where the ground state's bands lie at or near their edges, and where its own levels pointed to a narrower gap. So a place that symmetry doesn't fix is usually taken from those bands, and is only rough.", "An atomic sphere holds only a third to three quarters of a 4d or 5d ion's spin.", "Coordinates of k are in the reciprocal axes of the conventional cell.", "The remaining notes are on the crystal's structure and ground state.", "The gap in r²SCAN+U may be too narrow, but a U on Mo or W can also open a gap in a crystal that is really a metal.", "r²SCAN+U can choose the wrong magnetic order, or give one to a crystal that really has none.", "A U can give moments to a compound with one d electron that really has none, as it does the metal SrVO₃, and VO₂, whose ions really pair."], "caution": "Some of these results are doubtful; see the notes after them.", "structure": {"cell": {"a": 4.653, "c": 9.337}, "sites": [["Mg", "2a", 0, 0, 0], ["Nb", "2a", 0, 0, 0.3415], ["Mo", "2a", 0, 0, 0.6679], ["O", "4c", 0.1928, 0.1928, 0.4974], ["O", "4c", 0.2035, 0.2035, 0.8252], ["O", "4c", 0.2116, 0.2116, 0.1734]], "relaxed_in": "r²SCAN+U (U = 2.7 eV on Mo)", "starting_structure": "a calculated one from the Alexandria database"}, "values": {"band_gap_eV": 1.66, "gap_type": "indirect", "valence_top_at": "A", "conduction_bottom_at": "near k = (0.29, 0, 0)", "least_direct_gap_eV": 1.91, "least_direct_gap_at": "near k = (0.31, 0.05, 0)", "sizes_of_the_largest_moments_within_atomic_spheres_μB": {"Mo": 0.52}}, "ground_state": {"method": "r²SCAN+U", "program": "dft", "energy_above_hull_meV_per_atom": 55, "band_gap_eV": 1.4, "magnetic_order": "ferromagnetic", "kind_of_order_is_decided_in_this_method": false}, "notes_on_the_results": {"notes": ["Both edges belong to the majority spin.", "HSE06 can hold up moments and open a false gap in a compound of a 4d or 5d metal that is really a metal, as many ruthenates and molybdates are.", "The remaining notes are on the crystal's structure and ground state.", "The magnetic order is undecided, since the lowest states are too close to rank with confidence.", "The gap depends on the order: in r²SCAN+U and on the same k-points, another state, with opposed spins and no net moment, has a gap that is 0.22 eV wider."]}, "run_times": {"this_property": ["HSE06 single point with band energies (18 atoms, 75 k-points, bands at 7 k-points, spin-polarised): 73 s on 16 vCPUs (AMD EPYC).", "PBEsol+U single point, 2 runs (18 atoms, 16 k-points, spin-polarised): 9 to 10 s each on 4 vCPUs (AMD EPYC).", "PBEsol+U search for the lowest filling of the orbitals (18 atoms, 16 k-points, spin-polarised, light settings): 54 s on 4 vCPUs (AMD EPYC).", "HSE06 single point with band energies (18 atoms, 75 k-points, bands at 7 k-points, spin-polarised): 5.4 min on 16 vCPUs (AMD EPYC).", "Together these used 1.8 vCPU-hours."]}}